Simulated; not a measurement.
{"formula": "W2Fe3Al2", "space_group": "R3m", "property": "Bader charges", "method": {"name": "r²SCAN, with Bader's analysis of the density", "program": "our DFT code", "known_error": "In our tests on over 100 crystals, our DFT code's and VASP's mean charges of an element differed by 0.01 e in the median, and by about 0.3 e at most, in perchlorates, where our DFT code's match a calculation with all the electrons."}, "notes": ["Sites are numbered by element in the order of the structure's list, and are given only where an element's atoms differ by 0.05 e or more.", "A Bader charge is not an oxidation state: in a salt it's usually smaller, and in an alloy it also counts how the atoms share the space.", "Our own script averages the atoms' charges, and gives any maximum of the density on a bond between two like atoms of a non-metal or metalloid to those atoms.", "The values leave out spin–orbit coupling.", "The remaining notes are on the crystal's structure and ground state.", "r²SCAN puts the magnetic metals Cr, Fe and Co too low in energy beside many of their compounds, so one that has been made can seem unstable, most of all where that element is among its competing phases.", "The ground state's two gaps alone don't show whether spin–orbit coupling has inverted the bands.", "In an intermetallic compound, boride, carbide or silicide of a transition metal, the gap in r²SCAN can be too wide as well as too narrow.", "With spin–orbit coupling a gap in r²SCAN is usually too narrow, unless the bands are inverted, so it needn't be nearer the real one than the gap without."], "values": {"mean_charges_e": {"W": 0.19, "Fe": -1.46, "Al": 2.0}, "charges_of_unlike_sites_e": {"Fe1": -1.69, "Fe2": -1.85, "Fe3": -0.82, "Al1": 2.04, "Al2": 1.95}, "mean_basin_volumes_Å3": {"W": 17.2, "Fe": 15.9, "Al": 5.4}}, "structure": {"cell": {"a": 4.05, "c": 19.638}, "sites": [["W", "3a", 0, 0, 0], ["W", "3a", 0, 0, 0.4923], ["Fe", "3a", 0, 0, 0.1231], ["Fe", "3a", 0, 0, 0.619], ["Fe", "3a", 0, 0, 0.8711], ["Al", "3a", 0, 0, 0.2518], ["Al", "3a", 0, 0, 0.7425]], "relaxed_in": "r²SCAN", "starting_structure": "a calculated one from the Open Quantum Materials Database"}, "ground_state": {"method": "r²SCAN", "program": "our DFT code", "energy_above_hull_meV_per_atom": 201, "magnetic_order": "none"}, "run_times": {"this_property": ["Our DFT code, r²SCAN single point with Bader charges (7 atoms, 500 k-points): 45 s on 4 vCPUs (Intel Xeon)."]}}